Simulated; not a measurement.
{"formula": "Ba4AgI2Br", "space_group": "P2/m", "property": "electric field gradients and quadrupole couplings", "method": {"name": "r²SCAN+rVV10", "program": "dft", "known_error": "In our tests on 74 crystals, none a known magnet or with a U, 83 quadrupole couplings lay typically 10% from the measured ones, but small ones can be far off, and in four salts with nearly degenerate d orbitals Fe's Mössbauer splittings were mostly 1.6 to 3 times too large."}, "notes": ["The gradients are for atoms at rest. Vzz is the tensor's principal value of largest size. A coupling is the size of eQVzz/h, for the isotope's tabulated quadrupole moment Q (Stone, IAEA, INDC(NDS)-0833, 2021). A site's number counts its element's sites in the structure's order.", "Spin–orbit coupling is left out, which can move the gradients at and beside I. In our tests it moved some heavy elements' by next to nothing, and Bi's in Bi₂Se₃ by over half.", "The gradients are those of the magnetic state, whose order, uneven filling of the orbitals or slight distortion can give a site a gradient or an asymmetry that the structure's symmetry forbids. Where it makes a site's atoms differ, the largest is given. An NQR line leaves out the hyperfine field of that order, which would split it.", "The remaining notes are on the crystal's structure and ground state.", "Without a U, r²SCAN+rVV10 can turn an insulating oxide or halide with moments into a metal.", "r²SCAN+rVV10 can give a metal moments that are too large, or that the real one lacks, and can choose the wrong order."], "caution": "Some of these results are doubtful; see the notes after them.", "values": {"sites": {"Ag": {"Vzz_1e21_V_per_m2": 4.22, "asymmetry": 0.83}, "Ba1": {"Vzz_1e21_V_per_m2": -5.49, "asymmetry": 0.42, "isotope": "137Ba", "quadrupole_coupling_size_MHz": 31.3, "highest_NQR_line_MHz": 16.1}, "Ba2": {"Vzz_1e21_V_per_m2": 3.97, "asymmetry": 0.21, "isotope": "137Ba", "quadrupole_coupling_size_MHz": 22.7, "highest_NQR_line_MHz": 11.4}, "I1": {"Vzz_1e21_V_per_m2": 4.15, "asymmetry": 0.54, "isotope": "127I", "quadrupole_coupling_size_MHz": 69.0, "highest_NQR_line_MHz": 19.7}, "I2": {"Vzz_1e21_V_per_m2": -3.87, "asymmetry": 0.94, "isotope": "127I", "quadrupole_coupling_size_MHz": 64.4, "highest_NQR_line_MHz": 17.2}, "Br": {"Vzz_1e21_V_per_m2": -2.9, "asymmetry": 0.46, "Vzz_axis": "at 71° to its shortest bond (to Ba)", "isotope": "79Br", "quadrupole_coupling_size_MHz": 21.7, "highest_NQR_line_MHz": 11.2}}}, "structure": {"cell": {"a": 8.341, "b": 4.68, "c": 8.741, "beta": 107.87}, "sites": [["Ag", "1a", 0, 0, 0], ["Ba", "2m", 0.2528, 0, 0.7706], ["Ba", "2n", 0.2333, 0.5, 0.223], ["I", "1f", 0, 0.5, 0.5], ["I", "1g", 0.5, 0, 0.5], ["Br", "1e", 0.5, 0.5, 0]], "relaxed_in": "r²SCAN+rVV10", "starting_structure": "a calculated one from the Alexandria database"}, "ground_state": {"method": "r²SCAN+rVV10", "program": "dft", "energy_above_hull_meV_per_atom": 35, "magnetic_order": "antiferromagnetic"}, "notes_on_the_results": {"notes": ["By Löwdin's projections, Br's p orbital along the axis of Vzz holds 1.78 electrons, and the two across it 1.78 each on average. These counts move charge from anions to cations, so they compare only between sites with like neighbours, and to about 0.03 electron. In our tests an imbalance of under 0.2 electron followed the gradient poorly.", "At Ag, Ba1, Ba2, I1 and I2, a coarser mesh of k-points may change the gradient by up to a quarter, or by 0.04 × 10²¹ V/m² where it is small.", "Where the asymmetry is near 1, Vzz's sign and axis say little."]}, "run_times": {"this_property": ["r²SCAN+rVV10 single point with electric field gradients, 2 runs (16 atoms, spin-polarised): 69 s (300 k-points) and 1.9 min (144 k-points) on 16 vCPUs.", "r²SCAN+rVV10 single point (16 atoms, 144 k-points, spin-polarised): 57 s on 16 vCPUs (AMD EPYC).", "Together these used 63 vCPU-minutes."]}}